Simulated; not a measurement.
{"material": "monolayer PdSe₂ on VN(100)", "family": "contacts to monolayer semiconductors", "design": {"channel": "PdSe2", "contact": "VN", "face": null}, "system": "monolayer PdSe₂ on VN(100)", "channel": "PdSe₂", "contact": "VN", "contact_structure": "rock salt", "contact_face": "(100)", "method": "One unstrained sheet on a slab of the contact, relaxed in r²SCAN+rVV10 by our DFT code, with 0.1 eV of Gaussian smearing, from a structure that the learned potential PET-MAD had chosen and relaxed. The free sheet's HSE06 band edges, with spin–orbit shifts from r²SCAN in VASP, are placed by the electrostatic potential at the sheet's innermost atoms. The values are the cells' weighted mean.", "check_against_measurements": {"summary": "Against published spectra of 18 monolayers on clean conductors (such as those of Bruix et al.), hole barriers were 0.20 eV off (root mean square, and 0.64 at worst), and the change from one channel to another 0.13 eV off, while three monolayer transistors' electron barriers (Xing et al. and Liu et al.) were 0.16 to 0.63 eV under the calculated ones. The change from one contact to another is much less sure: in those spectra it was 0.23 eV off, no better than predicting no change (0.20), and in devices, mostly of thicker flakes that were calculated as one sheet, it was 0.34 eV off against 0.42, a gain that rests on one laboratory's series, with only 5 of 14 large calculated changes measured at half their size or more. One more measured contact gave no result, as its relaxation didn't settle. A later comparison, with one spectrum each of MoSSe, WSSe, PtTe₂, phosphorene, arsenene and PbI₂ (such as that of Sakano et al.), was worse: their hole barriers were 0.38 eV off (0.73 for phosphorene), and a change of channel 0.41 eV, against 0.73 for predicting none. Beyond those, only the dichalcogenides of Mo and W, PtSe₂, InSe and GaSe were compared. The other properties, the metallic compounds and most of the other contacts weren't.", "properties": {"electron barrier": {"bar": "missed, with an error of 0.23 eV in a change of contact in spectra, against 0.20 for predicting no change, though it met the bar in devices and, over all the spectra, for a change of channel", "least_change_taken_as_resolved": "0.45 eV"}, "hole barrier": {"bar": "missed, with an error of 0.23 eV in a change of contact in spectra, against 0.20 for predicting no change, though it met the bar in devices and, over all the spectra, for a change of channel", "least_change_taken_as_resolved": "0.45 eV"}}, "failed": {"a barrier's change between two contacts, against spectra": "an error in a change of 0.23 eV, against a bar of 0.40 and 0.20 for predicting no change, though it beat that against devices"}}, "limits": "This is an ideal, clean and static contact to an undoped sheet, unlike a metal that is evaporated straight onto one. The free sheet's edges are moved rigidly, which leaves out the contact's screening of the gap and the mixing of their states. Barriers read from transistors can be far lower. Only pure Fe, Co and Ni have spin, and no charge density wave is looked for, though a contact's free top layer can relax into one. The sheet can shift one thin slab's work function by up to about 0.3 eV.", "caution": "Some of these results are doubtful; see the notes after them.", "definitions": "The electron barrier is the sheet's conduction edge less the Fermi level, and the hole barrier the Fermi level less its valence edge. The spacing is between the two facing planes of atoms. The work of separation parts the two without letting either relax.", "free_sheet": {"structure": "pentagonal", "lattice_A": [5.642, 5.847], "ionisation_energy_eV": 5.971, "electron_affinity_eV": 3.726}, "values": {"electron_barrier_eV": 0.511, "hole_barrier_eV": 1.734, "work_function_of_slab_underside_eV": 3.776, "vacuum_level_change_on_adding_sheet_eV": 0.58, "rigid_work_of_separation_J_per_m2": 1.004, "spacing_between_outer_planes_A": 2.498}, "cells": [{"contact_thickness": "5 planes", "contact_strains": [0.0103, -0.0252], "area_A2": 32.98, "weight": 0.5, "values": {"electron_barrier_eV": 0.529, "hole_barrier_eV": 1.716, "work_function_of_slab_underside_eV": 3.781, "vacuum_level_change_on_adding_sheet_eV": 0.592, "rigid_work_of_separation_J_per_m2": 1.032, "spacing_between_outer_planes_A": 2.494}, "largest_force_eV_per_A": 0.01, "structure_from_learned_potential": {"cell_A": [[5.642, 0.0, 0.0], [0.0, 5.847, 0.0], [0.0, 0.0, 26.36]], "symbols": ["Se", "Se", "Pd", "Pd", "Se", "Se", "V", "V", "V", "V", "N", "N", "N", "N", "V", "V", "V", "V", "N", "N", "N", "N", "V", "V", "V", "V", "N", "N", "N", "N", "V", "V", "V", "V", "N", "N", "N", "N", "V", "V", "V", "V", "N", "N", "N", "N"], "positions_A": [[3.456, 4.742, 19.36], [5.009, 7.667, 19.358], [5.62, 5.473, 18.461], [8.484, 8.395, 18.465], [6.21, 9.053, 17.811], [7.894, 6.127, 17.808], [2.925, 2.973, 15.242], [2.853, -0.089, 15.293], [-0.024, 2.839, 15.293], [-0.095, 0.054, 15.243], [1.416, 4.369, 15.334], [1.413, 1.444, 15.334], [4.267, 4.378, 15.461], [4.204, 1.455, 15.461], [4.231, 4.385, 13.327], [4.231, 1.462, 13.327], [1.41, 4.385, 13.327], [1.41, 1.462, 13.327], [2.821, 0.0, 13.338], [2.821, 2.923, 13.338], [0.0, 0.0, 13.338], [0.0, 2.923, 13.338], [0.0, 0.0, 11.38], [0.0, 2.923, 11.38], [2.821, 0.0, 11.38], [2.821, 2.923, 11.38], [4.231, 1.462, 11.206], [4.231, 4.385, 11.206], [1.41, 1.462, 11.206], [1.41, 4.385, 11.206], [1.41, 1.462, 9.054], [1.41, 4.385, 9.054], [4.231, 1.462, 9.054], [4.231, 4.385, 9.054], [0.0, 2.923, 9.212], [0.0, 0.0, 9.212], [2.821, 2.923, 9.212], [2.821, 0.0, 9.212], [2.821, 2.923, 7.26], [2.821, 0.0, 7.26], [0.0, 2.923, 7.26], [0.0, 0.0, 7.26], [1.41, 4.385, 7.0], [1.41, 1.462, 7.0], [4.231, 4.385, 7.0], [4.231, 1.462, 7.0]]}, "structure_after_dft": {"cell_A": [[5.642, 0.0, 0.0], [0.0, 5.847, 0.0], [0.0, 0.0, 26.36]], "symbols": ["Se", "Se", "Pd", "Pd", "Se", "Se", "V", "V", "V", "V", "N", "N", "N", "N", "V", "V", "V", "V", "N", "N", "N", "N", "V", "V", "V", "V", "N", "N", "N", "N", "V", "V", "V", "V", "N", "N", "N", "N", "V", "V", "V", "V", "N", "N", "N", "N"], "positions_A": [[3.462, 4.761, 19.41], [5.002, 7.684, 19.41], [5.624, 5.504, 18.504], [8.482, 8.427, 18.504], [6.213, 9.092, 17.868], [7.892, 6.168, 17.869], [2.891, 2.925, 15.27], [2.916, 0.004, 15.33], [-0.094, 2.926, 15.33], [-0.067, 0.002, 15.27], [1.416, 4.394, 15.378], [1.406, 1.471, 15.378], [4.228, 4.39, 15.522], [4.236, 1.466, 15.522], [4.231, 4.385, 13.377], [4.231, 1.462, 13.377], [1.41, 4.385, 13.377], [1.41, 1.462, 13.377], [2.821, 0.0, 13.352], [2.821, 2.923, 13.352], [0.0, 0.0, 13.352], [0.0, 2.923, 13.352], [0.0, 0.0, 11.342], [0.0, 2.923, 11.342], [2.821, 0.0, 11.342], [2.821, 2.923, 11.342], [4.231, 1.462, 11.275], [4.231, 4.385, 11.275], [1.41, 1.462, 11.275], [1.41, 4.385, 11.275], [1.41, 1.462, 9.152], [1.41, 4.385, 9.152], [4.231, 1.462, 9.152], [4.231, 4.385, 9.152], [0.0, 2.923, 9.253], [0.0, 0.0, 9.253], [2.821, 2.923, 9.253], [2.821, 0.0, 9.253], [2.821, 2.923, 7.324], [2.821, 0.0, 7.324], [0.0, 2.923, 7.324], [0.0, 0.0, 7.324], [1.41, 4.385, 7.055], [1.41, 1.462, 7.055], [4.231, 4.385, 7.055], [4.231, 1.462, 7.055]]}}, {"contact_thickness": "6 planes", "contact_strains": [0.0103, -0.0252], "area_A2": 32.98, "weight": 0.5, "values": {"electron_barrier_eV": 0.492, "hole_barrier_eV": 1.753, "work_function_of_slab_underside_eV": 3.771, "vacuum_level_change_on_adding_sheet_eV": 0.569, "rigid_work_of_separation_J_per_m2": 0.977, "spacing_between_outer_planes_A": 2.502}, "largest_force_eV_per_A": 0.028, "structure_from_learned_potential": {"cell_A": [[5.642, 0.0, 0.0], [0.0, 5.847, 0.0], [0.0, 0.0, 28.552]], "symbols": ["Se", "Se", "Pd", "Pd", "Se", "Se", "V", "V", "V", "V", "N", "N", "N", "N", "V", "V", "V", "V", "N", "N", "N", "N", "V", "V", "V", "V", "N", "N", "N", "N", "V", "V", "V", "V", "N", "N", "N", "N", "V", "V", "V", "V", "N", "N", "N", "N", "V", "V", "V", "V", "N", "N", "N", "N"], "positions_A": [[3.443, 4.784, 21.552], [5.005, 7.71, 21.551], [5.616, 5.506, 20.673], [8.47, 8.428, 20.678], [6.203, 9.094, 20.006], [7.884, 6.168, 20.004], [2.912, 2.893, 17.382], [2.868, 0.026, 17.46], [-0.057, 2.951, 17.459], [-0.1, -0.025, 17.383], [1.416, 4.391, 17.489], [1.4, 1.467, 17.491], [4.207, 4.382, 17.65], [4.25, 1.46, 17.65], [4.231, 4.385, 15.59], [4.231, 1.462, 15.59], [1.41, 4.385, 15.59], [1.41, 1.462, 15.59], [2.821, 0.0, 15.412], [2.821, 2.923, 15.412], [0.0, 0.0, 15.412], [0.0, 2.923, 15.412], [0.0, 0.0, 13.234], [0.0, 2.923, 13.234], [2.821, 0.0, 13.234], [2.821, 2.923, 13.234], [4.231, 1.462, 13.412], [4.231, 4.385, 13.412], [1.41, 1.462, 13.412], [1.41, 4.385, 13.412], [1.41, 1.462, 11.409], [1.41, 4.385, 11.409], [4.231, 1.462, 11.409], [4.231, 4.385, 11.409], [0.0, 2.923, 11.202], [0.0, 0.0, 11.202], [2.821, 2.923, 11.202], [2.821, 0.0, 11.202], [2.821, 2.923, 9.049], [2.821, 0.0, 9.049], [0.0, 2.923, 9.049], [0.0, 0.0, 9.049], [1.41, 4.385, 9.203], [1.41, 1.462, 9.203], [4.231, 4.385, 9.203], [4.231, 1.462, 9.203], [4.231, 4.385, 7.257], [4.231, 1.462, 7.257], [1.41, 4.385, 7.257], [1.41, 1.462, 7.257], [2.821, 0.0, 7.0], [2.821, 2.923, 7.0], [0.0, 0.0, 7.0], [0.0, 2.923, 7.0]]}, "structure_after_dft": {"cell_A": [[5.642, 0.0, 0.0], [0.0, 5.847, 0.0], [0.0, 0.0, 28.552]], "symbols": ["Se", "Se", "Pd", "Pd", "Se", "Se", "V", "V", "V", "V", "N", "N", "N", "N", "V", "V", "V", "V", "N", "N", "N", "N", "V", "V", "V", "V", "N", "N", "N", "N", "V", "V", "V", "V", "N", "N", "N", "N", "V", "V", "V", "V", "N", "N", "N", "N", "V", "V", "V", "V", "N", "N", "N", "N"], "positions_A": [[3.455, 4.752, 21.55], [5.005, 7.676, 21.55], [5.625, 5.487, 20.665], [8.476, 8.41, 20.665], [6.215, 9.081, 20.01], [7.887, 6.158, 20.01], [2.888, 2.926, 17.391], [2.886, 0.005, 17.441], [-0.068, 2.929, 17.441], [-0.07, 0.003, 17.391], [1.415, 4.397, 17.533], [1.404, 1.474, 17.533], [4.226, 4.392, 17.668], [4.233, 1.469, 17.668], [4.231, 4.385, 15.577], [4.231, 1.462, 15.577], [1.41, 4.385, 15.577], [1.41, 1.462, 15.577], [2.821, 0.0, 15.424], [2.821, 2.923, 15.424], [0.0, 0.0, 15.424], [0.0, 2.923, 15.424], [0.0, 0.0, 13.24], [0.0, 2.923, 13.24], [2.821, 0.0, 13.24], [2.821, 2.923, 13.24], [4.231, 1.462, 13.424], [4.231, 4.385, 13.424], [1.41, 1.462, 13.424], [1.41, 4.385, 13.424], [1.41, 1.462, 11.412], [1.41, 4.385, 11.412], [4.231, 1.462, 11.412], [4.231, 4.385, 11.412], [0.0, 2.923, 11.218], [0.0, 0.0, 11.218], [2.821, 2.923, 11.218], [2.821, 0.0, 11.218], [2.821, 2.923, 9.084], [2.821, 0.0, 9.084], [0.0, 2.923, 9.084], [0.0, 0.0, 9.084], [1.41, 4.385, 9.22], [1.41, 1.462, 9.22], [4.231, 4.385, 9.22], [4.231, 1.462, 9.22], [4.231, 4.385, 7.276], [4.231, 1.462, 7.276], [1.41, 4.385, 7.276], [1.41, 1.462, 7.276], [2.821, 0.0, 7.0], [2.821, 2.923, 7.0], [0.0, 0.0, 7.0], [0.0, 2.923, 7.0]]}}], "notes_on_the_results": {"notes": ["the sheet is chemically bound, by over 1 J/m², so mixed states may lie in its gap, and the barriers only say where the free sheet's edges would lie"]}, "run_times": ["starting structure from the learned potential PET-MAD, 2 runs (46 to 54 atoms): 44 to 46 s each on 16 vCPUs (AMD EPYC).", "r²SCAN+rVV10 relaxation in our DFT code, 2 runs (46 to 54 atoms): 127 to 192 s each on 16 vCPUs (AMD EPYC).", "r²SCAN+rVV10 single point in our DFT code, 2 runs (46 to 54 atoms): 147 to 181 s each on 16 vCPUs (AMD EPYC, Intel Xeon).", "r²SCAN+rVV10 single points on the whole and its two parts in our DFT code, 2 runs (46 to 54 atoms): 66 to 174 s each on 16 vCPUs (AMD EPYC, Intel Xeon)."]}